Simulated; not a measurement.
{"formula": "MgHg4S5", "space_group": "P3m1", "property": "surface energy and band edges", "of": {"face": "(1 0 -1 1)", "terminations": ["Hg, with S at 0.46 Å, Hg at 0.72 Å, S at 1.18 Å, S at 1.28 Å and Hg at 1.45 Å beneath it as cut", "Hg, with S at 0.27 Å, Hg at 0.70 Å, S at 0.96 Å, S at 1.09 Å, Hg at 1.39 Å and Mg at 1.53 Å beneath it as cut"]}, "method": {"name": "r²SCAN+rVV10 on a slab", "program": "dft"}, "notes": ["The cut isn't flat, but goes round some atoms.", "The cut breaks 6.4 Hg–S (2.54 to 2.55 Å) and 1.4 Mg–S (2.48 Å) bonds per nm², for the two new faces together.", "The slab's two sides differ, so its energy and stress are their means, and any pair of numbers is in the order of the terminations.", "The slab is bare and stoichiometric. A learned potential (PET-OMat) chose its cut and starting positions, from which r²SCAN+rVV10 relaxed it, with its middle held.", "The values leave out spin–orbit coupling.", "The remaining notes are on the crystal's structure and ground state.", "The ground state's two gaps alone don't show whether spin–orbit coupling has inverted the bands."], "caution": "Some of these results are doubtful; see the notes after them.", "structure": {"cell": {"a": 4.138, "c": 33.705}, "sites": [["Mg", "1a", 0, 0, 0], ["Mg", "1a", 0, 0, 0.1949], ["Hg", "1a", 0, 0, 0.3927], ["Hg", "1a", 0, 0, 0.596], ["Hg", "1a", 0, 0, 0.7995], ["Hg", "1b", "1/3", "2/3", 0.0954], ["Hg", "1b", "1/3", "2/3", 0.2905], ["Hg", "1b", "1/3", "2/3", 0.4943], ["Hg", "1b", "1/3", "2/3", 0.6977], ["Hg", "1b", "1/3", "2/3", 0.901], ["S", "1a", 0, 0, 0.1221], ["S", "1a", 0, 0, 0.3169], ["S", "1a", 0, 0, 0.5203], ["S", "1a", 0, 0, 0.7237], ["S", "1a", 0, 0, 0.9272], ["S", "1b", "1/3", "2/3", 0.0196], ["S", "1b", "1/3", "2/3", 0.2145], ["S", "1b", "1/3", "2/3", 0.4185], ["S", "1b", "1/3", "2/3", 0.622], ["S", "1b", "1/3", "2/3", 0.8254]], "relaxed_in": "r²SCAN+rVV10", "starting_structure": "a calculated one from the Alexandria database", "slab": {"atoms": 60, "thickness_A": 10.7, "surface_cell": {"a": 4.14, "b": 33.96, "gamma": 86.5}}}, "values": {"mean_surface_energy_J_per_m2": null, "ionisation_energy_eV": null, "electron_affinity_eV": null}, "ground_state": {"method": "r²SCAN+rVV10", "program": "dft", "energy_above_hull_meV_per_atom": 52, "magnetic_order": "none"}, "notes_on_the_results": {"notes": ["More than 3.5 Å below the face, neighbouring atoms move 0.9 Å against each other as the slab relaxes, so it may no longer be a piece of this crystal. So its figures are unreliable, and none is given as a value.", "The remaining notes are on the crystal's structure and ground state.", "In r²SCAN+rVV10, a gap as narrow as this crystal's is often half the real one, or less."], "on_the_method": {"known_error": "None applies, since it gives no value."}}, "run_times": {"this_property": ["The learned potential PET-OMat, first guess at the structure, which DFT may not use (20 atoms): 8 s on 4 vCPUs (AMD EPYC).", "The learned potential PET-OMat, screening and relaxations of candidate slabs, 3 runs (at most 128 atoms): from 82 s (1 face) to 12 min (15 faces) on 16 vCPUs (AMD EPYC), summing to 18 min.", "r²SCAN+rVV10 relaxation in a fixed cell, 8 runs (cell with vacuum): from 86 s (60 atoms, 6 k-points, 5 steps) to 8.2 min (100 atoms, 18 k-points, 8 steps) on 16 vCPUs (AMD EPYC), summing to 28 min.", "r²SCAN+rVV10 single point, 16 runs: from 29 s (60 atoms, 4 k-points, cell with vacuum) to 6.5 min (100 atoms, 28 k-points, cell with vacuum) on 16 vCPUs (AMD EPYC), summing to 40 min.", "r²SCAN+rVV10 single point, 3 runs (20 atoms): from 68 s (68 k-points) to 76 s (70 k-points) on 4 vCPUs (AMD EPYC), summing to 3.5 min.", "r²SCAN+rVV10 single point with band energies, 2 runs (cell with vacuum): 4.7 min (100 atoms, 7 k-points, bands at 15 k-points) and 9.2 min (160 atoms, 4 k-points, bands at 11 k-points) on 16 vCPUs (AMD EPYC).", "r²SCAN+rVV10 single point with band energies (20 atoms, 49 k-points, bands at 1 k-point): 19 s on 4 vCPUs (AMD EPYC).", "HSE06 single point, 4 runs: from 68 s (20 atoms, 49 k-points) to 9.1 min (100 atoms, 3 k-points, cell with vacuum) on 16 vCPUs (AMD EPYC), summing to 24 min.", "HSE06 single point with band energies (20 atoms, 49 k-points, bands at 4 k-points): 2.4 min on 16 vCPUs (AMD EPYC).", "Together these used 34 vCPU-hours.", "These runs were for 4 cuts of its faces together."]}}